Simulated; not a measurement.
{"formula": "Fe4Ni3Pd", "space_group": "Pmma", "property": "Bader charges", "method": {"name": "r²SCAN, with Bader's analysis of the density", "program": "our DFT code", "known_error": "In our tests on over 100 crystals, our DFT code's and VASP's mean charges of an element differed by 0.01 e in the median, and by about 0.3 e at most, in perchlorates, where our DFT code's match a calculation with all the electrons."}, "notes": ["Sites are numbered by element in the order of the structure's list, and are given only where an element's atoms differ by 0.05 e or more.", "A Bader charge is not an oxidation state: in a salt it's usually smaller, and in an alloy it also counts how the atoms share the space.", "Our own script averages the atoms' charges, and gives any maximum of the density on a bond between two like atoms of a non-metal or metalloid to those atoms.", "Electrons between the atoms, as in an electride, count as an atom's unless the density has a maximum there.", "The remaining notes are on the crystal's structure and ground state.", "r²SCAN puts the magnetic metals Cr, Fe and Co too low in energy beside many of their compounds, so one that has been made can seem unstable, most of all where that element is among its competing phases.", "r²SCAN can give a metal moments that are too large, or that the real one lacks, and can choose the wrong order."], "values": {"mean_charges_e": {"Fe": 0.38, "Ni": -0.28, "Pd": -0.7}, "charges_of_unlike_sites_e": {"Ni1": -0.26, "Ni2": -0.32, "Ni3": -0.26}, "mean_basin_volumes_Å3": {"Fe": 10.8, "Ni": 12.0, "Pd": 15.7}}, "structure": {"cell": {"a": 8.343, "b": 5.14, "c": 4.42}, "sites": [["Fe", "4g", 0, 0.2399, 0], ["Fe", "4k", 0.25, 0.2383, 0.3373], ["Ni", "2c", 0, 0, 0.5], ["Ni", "2e", 0.25, 0, 0.8342], ["Ni", "2f", 0.25, 0.5, 0.8556], ["Pd", "2d", 0, 0.5, 0.5]], "relaxed_in": "r²SCAN", "starting_structure": "a calculated one from the Alexandria database"}, "ground_state": {"method": "r²SCAN", "program": "our DFT code", "energy_above_hull_meV_per_atom": 47, "magnetic_order": "ferromagnetic"}, "run_times": {"this_property": ["Our DFT code, r²SCAN single point with Bader charges (16 atoms, 448 k-points, spin-polarised): 1.7 min on 16 vCPUs (Intel Xeon)."]}}